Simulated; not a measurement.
{"reaction": "[Ru(C₂H₃N₃)(H₂O)₅]²⁺ + C₂H₃N₃ ⇌ [Ru(C₂H₃N₃)₂(H₂O)₄]²⁺ + H₂O", "what": "Binding of C₂H₃N₃, to give Ru(II) with 2 × 1,2,4-triazole, at a net charge of +2", "ligand": {"name": "1,2,4-triazole", "as_a_neutral_molecule": "C₂H₃N₃", "SMILES_without_its_movable_protons,_and_with_its_donors_numbered": "c1[n:3]c[n-:1][n:2]1"}, "about": "An equilibrium in water at 25 °C and infinite dilution, of the sort that decides what wet etches, cleans and polishes dissolve and keep in solution. A complex here has one central atom, and is given in its lowest form found, with whatever number of bound waters that has. Ions and ligands are crossed to fill series, so many of these species would really precipitate, polymerise or react further, or form too slowly to be seen, and none of that is considered.", "series": ["Binding of C₂H₃N₃, to give M(II) with 2 × 1,2,4-triazole, at a net charge of +2", "Binding of L, with a charge of 0, to give Ru(II) with 2 × L, at a net charge of +2", "Binding of C₂H₃N₃, to give Ru(II) with n × 1,2,4-triazole, at a net charge of +2"], "method": {"solvent": "There are two models of the water, both inside a continuum. The fuller one gives each solute 12 explicit outer waters, beyond any that are bound to its centre. The other has no outer waters. The continuum has no hydrogen bonds, and hydrates small or highly charged ions too weakly, so without outer waters a reaction that neutralises charge is often too favourable by many powers of ten.", "structures": "The learned potential OrbMol-v2, with a cheap continuum and corrections from DFT, searched the number of bound waters, the donors, the protons' places, the shape and the conformation. The lowest forms were then relaxed in B3LYP-D4 by PySCF, in C-PCM water with SMD's radii, with def2-SVP on H to F, def2-TZVP on heavier atoms (less the main groups' f functions), and diffuse functions on N, chalcogens and halogens. They were ranked by their free energy in ωB97M-V, the main method, less 8 kJ/mol for each bound water, which is our estimate of its gain from outer waters. The lowest was given outer waters, as were any close second and any likely form with one or two more bound waters, which may last only among outer ones. The lowest of those was then taken, by that method and the potential's vibrations, or by DFT's own where those were in doubt. It's used in every method. The model with no outer waters uses the form from which that cluster was begun, which needn't be its own lowest. Except under its clusters, a species is described below as it is with no outer waters.", "outer_waters": "The learned potential searched about 250 arrangements of the outer waters on that form, and B3LYP-D4 relaxed the whole of the likeliest cluster in which the solute keeps its protons and ligands. Its vibrations are from one-sided differences of DFT's forces, less the potential's estimate of their anharmonic error. A solute X has the chemical potential of X(H₂O)₁₂, less that of (H₂O)₁₂ at a twelfth of the liquid's concentration. One minimum so stands for the liquid's many arrangements. Bound waters may come off as it relaxes, which leaves more than 12 outer ones, and those further ones are subtracted at water's own chemical potential. The solute's conformation isn't searched again among the waters, so it may keep an inner hydrogen bond that they would really open. A free ligand, or an ion with only water's ligands, usually has the mean of two or three independent searches. Any CCSD(T) value with outer waters is ωB97M-V's, plus what CCSD(T) changes in the reaction without them, in which each proton is for this counted as H₃O⁺ less H₂O. There is none if a species has another form among the waters.", "free_energies": "All methods share the terms for nuclear motion: a rigid rotor with B3LYP-D4's unscaled harmonic vibrations, from differences of its forces, with Grimme's free-rotor entropy for modes under about 100 cm⁻¹. Small imaginary wavenumbers, which waters' nearly free turns often give, count as real. The terms include the spin's multiplicity and the symmetry number, which for a complex and its clusters is that of its donors on the nearest ideal polyhedron, halved if it's chiral and its ligand isn't. A linear complex has the whole molecule's, if that is larger. Other forms, conformers and orbital degeneracy aren't counted. Solutes are at 1 mol/L, and water is the pure liquid.", "energies": "Final energies are single points by PySCF, in the def2-TZVPD basis with density fitting, in SMD's continuum of water at 25 °C, with SMD18's radii for Br and I and at least 2 Å for each metal. Elements past Kr have def2's scalar-relativistic core potentials, and there is no other relativity, no spin–orbit coupling and no counterpoise correction. The second continuum is C-PCM, with 1.2 times the van der Waals radii (1.32 Å for H, and at least 2.4 Å for metals) and no surface tensions. The values in a vacuum are on the same structures. There most ions with two or more negative charges don't bind their last electrons, which only the basis holds in. ", "water": "With outer waters, a water molecule's chemical potential is the step from (H₂O)₁₂ to (H₂O)₁₃, by the means of about 16 searches of each. Without them, it's that of one molecule in the continuum, at 55.34 mol/L.", "properties": "Charges, spins and Wiberg's bond orders are of ωB97M-V's orbitals in SMD, in intrinsic atomic orbitals that are built on the free atoms' Hartree–Fock orbitals. The frontier levels are that calculation's too, where the lowest empty one is often a diffuse state, and the dipole is about the centre of mass.", "tests": "Of 464 species that were searched again with twice the starts, 13 came out over 14 kJ/mol lower with outer waters, which is 2.5 powers of ten in a constant, and 13 as much higher. The largest fall was 25 kJ/mol. Of 925 searches of outer waters on ions that had several, 1 ended over 25 kJ/mol above their middle one, or the lower of two. Such a stray is left out, but wouldn't be noticed in a complex with a ligand, which nearly always has only one. In 189 reactions with no outer waters, ωB97M-V/def2-QZVPPD was 2.9 kJ/mol from the main method on average (4.2% of their free energies' mean size). In 189 reactions with no outer waters, ωB97M-V by Psi4 was 0.9 kJ/mol from the main method on average (1.3% of their free energies' mean size).", "runs": "The runs below include those on rival forms, whose warnings needn't apply to the forms that are used."}, "results": [{"model": "with 12 outer waters", "equation": "[Ru(C₂H₃N₃)(H₂O)₅]²⁺ + C₂H₃N₃ ⇌ [Ru(C₂H₃N₃)₂(H₂O)₄]²⁺ + H₂O", "known_error": "Against 553 binding constants that were measured, or follow from measured constants, ωB97M-V's values with 12 outer waters were 2.5 powers of ten off on average (50% of their mean size), with a mean error of +1.8. The other methods' average misses were: PBE0-D3(BJ) 3.3, r²SCAN-D4 2.9, CCSD(T) 2.5 (on 131). Between like-charged cases that differ only in the ion or the ligand, the 2741 changes were off by 67% of their measured mean size, and 92% of the 1754 of a power of ten or more had the right sign. Within one oxidation state, the 2708 changes were off by 67% of their measured mean size, and 92% of the 1736 of a power of ten or more had the right sign. The check of ωB97M-V, whose marks were 2 powers of ten, 50% and 85%, was missed. For the 270 with a ligand that we class, like this one, as binding by one donor, the mean error was +0.3, with a standard deviation of 1.9. For the 78 with this case's charges, the mean error was +2.4, with a standard deviation of 1.8. Too few have this ion or this ligand to give an error for those.", "scatter": "Independent searches of one solute's outer waters scatter by about 6 kJ/mol, which here is a standard deviation of about 1.5 in the value.", "log₁₀ K of binding": {"ωB97M-V": 8.4, "PBE0-D3(BJ)": 9.4, "r²SCAN-D4": 10.7}, "agreement": "The 3 methods agree in sign, and span 2.3, or 27% of ωB97M-V's value. They share the structures and the model of the water, whose errors aren't in that spread."}, {"model": "with no outer waters", "equation": "[Ru(C₂H₃N₃)(H₂O)₅]²⁺ + C₂H₃N₃ ⇌ [Ru(C₂H₃N₃)₂(H₂O)₄]²⁺ + H₂O", "known_error": "Against 553 binding constants that were measured, or follow from measured constants, ωB97M-V's values with no outer waters were 9.3 powers of ten off on average (185% of their mean size), with a mean error of +9.3. The other methods' average misses were: PBE0-D3(BJ) 10.0, r²SCAN-D4 10.1, LC-ωPBE-D3(BJ) 10.4, CCSD(T) 9.1 (on 188). Between like-charged cases that differ only in the ion or the ligand, the 2741 changes were off by 121% of their measured mean size, and 93% of the 1754 of a power of ten or more had the right sign. Within one oxidation state, the 2708 changes were off by 120% of their measured mean size, and 93% of the 1736 of a power of ten or more had the right sign. The check of ωB97M-V, whose marks were 2 powers of ten, 50% and 85%, was missed. For the 270 with a ligand that we class, like this one, as binding by one donor, the mean error was +6.9, with a standard deviation of 5.1. For the 78 with this case's charges, the mean error was +4.3, with a standard deviation of 3.5. Too few have this ion or this ligand to give an error for those.", "log₁₀ K of binding": {"ωB97M-V": 7.0, "PBE0-D3(BJ)": 7.9, "r²SCAN-D4": 9.1, "LC-ωPBE-D3(BJ)": 7.5}, "agreement": "The 4 methods agree in sign, and span 2.1, or 30% of ωB97M-V's value. They share the structures and the model of the water, whose errors aren't in that spread.", "in_another_continuum": {"ωB97M-V in C-PCM": 7.7}}], "free_energy's_parts_kJ_per_mol": {"ωB97M-V energy in a vacuum": -105.9, "ωB97M-V SMD solvation": 46.0, "B3LYP-D4 nuclear motion, with spin and symmetry": 19.8, "total with no outer waters": -40.1, "ωB97M-V change to the model with outer waters": -7.5, "total with 12 outer waters": -47.7}, "species": [{"species": "[Ru(C₂H₃N₃)(H₂O)₅]²⁺", "spin": "singlet", "spins_tried": ["singlet"], "coordination_number": 6, "shape": "octahedral", "opposite_each_other": ["H₂O and H₂O", "H₂O and H₂O", "H₂O and ring N (like atom 1) of C₂H₃N₃"], "bonds_to_the_centre": [{"donor": "ring N (like atom 1) of C₂H₃N₃", "B3LYP-D4_lengths_Å": [2.018], "ωB97M-V_bond_orders": [0.47]}, {"donor": "H₂O", "B3LYP-D4_lengths_Å": [2.134, 2.135, 2.136, 2.143, 2.18], "ωB97M-V_bond_orders": [0.29, 0.29, 0.3, 0.28, 0.24]}], "ωB97M-V_charges_e": {"Ru": 0.9, "C₂H₃N₃": 0.3, "H₂O, on average": 0.16}, "the_ligands'_movable_protons_are_on": {"ring N (like atom 3)": 1}, "most_positive_proton": {"on": "O", "ωB97M-V_charge_e": 0.436, "B3LYP-D4_bond_length_Å": 0.972}, "ωB97M-V_levels_eV": {"highest filled": -8.166, "lowest empty": 0.428}, "ωB97M-V_dipole_D": 4.98, "ωB97M-V_SMD_solvation_energy_kJ_per_mol": -823.2, "B3LYP-D4_zero_point_energy_kJ_per_mol": 496.1, "symmetry_number": 4, "searched": {"relaxations by the learned potential": 528, "constitutions ranked by DFT": 30, "forms that DFT began to relax": 11}, "its_clusters_with_outer_waters": [{"hydrogen_bonds_given_to_the_outer_waters": 11, "hydrogen_bonds_taken_from_them": 6, "ωB97M-V_charge_on_them_e": 0.42, "B3LYP-D4_bonds_to_the_centre_Å": {"ring N (like atom 1) of C₂H₃N₃": [2.027], "H₂O": [2.132, 2.147, 2.153, 2.165, 2.188]}, "ωB97M-V_chemical_potential_less_that_with_no_outer_waters_kJ_per_mol": -25.0}]}, {"species": "C₂H₃N₃", "spin": "singlet", "the_ligands'_movable_protons_are_on": {"ring N (like atom 1)": 1}, "most_positive_proton": {"on": "N", "ωB97M-V_charge_e": 0.378, "B3LYP-D4_bond_length_Å": 1.02}, "ωB97M-V_most_negative_donor's_charge_e": -0.51, "ωB97M-V_levels_eV": {"highest filled": -10.079, "lowest empty": 1.347}, "ωB97M-V_dipole_D": 4.02, "ωB97M-V_SMD_solvation_energy_kJ_per_mol": -46.5, "B3LYP-D4_zero_point_energy_kJ_per_mol": 157.5, "symmetry_number": 1, "searched": {"relaxations by the learned potential": 132, "constitutions ranked by DFT": 2, "forms that DFT began to relax": 2}, "its_clusters_with_outer_waters": [{"hydrogen_bonds_given_to_the_outer_waters": 1, "hydrogen_bonds_taken_from_them": 3, "ωB97M-V_charge_on_them_e": -0.1, "ωB97M-V_chemical_potential_less_that_with_no_outer_waters_kJ_per_mol": 20.5}, {"hydrogen_bonds_given_to_the_outer_waters": 1, "hydrogen_bonds_taken_from_them": 3, "ωB97M-V_charge_on_them_e": -0.1, "ωB97M-V_chemical_potential_less_that_with_no_outer_waters_kJ_per_mol": 21.4}, {"hydrogen_bonds_given_to_the_outer_waters": 1, "hydrogen_bonds_taken_from_them": 2, "ωB97M-V_charge_on_them_e": -0.1, "ωB97M-V_chemical_potential_less_that_with_no_outer_waters_kJ_per_mol": 20.8}]}, {"species": "[Ru(C₂H₃N₃)₂(H₂O)₄]²⁺", "spin": "singlet", "spins_tried": ["singlet"], "coordination_number": 6, "shape": "octahedral", "opposite_each_other": ["H₂O and H₂O", "H₂O and ring N (like atom 1) of C₂H₃N₃", "H₂O and ring N (like atom 3) of C₂H₃N₃"], "bonds_to_the_centre": [{"donor": "ring N (like atom 1) of C₂H₃N₃", "B3LYP-D4_lengths_Å": [2.018], "ωB97M-V_bond_orders": [0.47]}, {"donor": "ring N (like atom 3) of C₂H₃N₃", "B3LYP-D4_lengths_Å": [2.036], "ωB97M-V_bond_orders": [0.45]}, {"donor": "H₂O", "B3LYP-D4_lengths_Å": [2.138, 2.143, 2.176, 2.181], "ωB97M-V_bond_orders": [0.3, 0.28, 0.24, 0.24]}], "ωB97M-V_charges_e": {"Ru": 0.85, "C₂H₃N₃, on average": 0.27, "H₂O, on average": 0.15}, "the_ligands'_movable_protons_are_on": {"ring N (like atom 1)": 1, "ring N (like atom 3)": 1}, "most_positive_proton": {"on": "O", "ωB97M-V_charge_e": 0.434, "B3LYP-D4_bond_length_Å": 0.972}, "ωB97M-V_levels_eV": {"highest filled": -8.088, "lowest empty": 0.508}, "ωB97M-V_dipole_D": 8.99, "ωB97M-V_SMD_solvation_energy_kJ_per_mol": -792.9, "B3LYP-D4_zero_point_energy_kJ_per_mol": 594.7, "symmetry_number": 1, "searched": {"relaxations by the learned potential": 264, "constitutions ranked by DFT": 18, "forms that DFT began to relax": 9}, "other_forms": [{"form": "[Ru(C₂H₃N₃)₂(H₂O)₄]²⁺", "spin": "singlet", "shape": "octahedral", "donors": {"ring N (like atom 1) of C₂H₃N₃": 2, "H₂O": 4}, "the_ligands'_movable_protons_are_on": {"ring N (like atom 3)": 2}, "free_energy_above_it_with_no_outer_waters_kJ_per_mol": {"ωB97M-V": -1.2, "PBE0-D3(BJ)": -3.8, "r²SCAN-D4": -5.3, "LC-ωPBE-D3(BJ)": -1.0}}], "B3LYP-D4_harmonic_wavenumbers_cm⁻¹": "31 43 54 55 81 108 114 133 136 158 165 172 174 196 228 248 252 284 293 301 353 363 370 386 404 510 533 571 618 629 657 670 680 681 688 696 712 715 847 858 875 892 893 973 983 992 1025 1070 1080 1126 1135 1158 1197 1231 1284 1336 1343 1418 1452 1513 1546 1560 1577 1590 1597 1600 1604 3284 3286 3293 3301 3462 3584 3586 3731 3738 3741 3773 3802 3809 3814", "B3LYP-D4_atoms_Å": "Ru 0.000 0.000 0.000; C -2.399 1.597 -0.985; N -1.916 0.673 -0.151; C -2.996 0.289 0.597; N -4.102 0.924 0.261; N -3.705 1.741 -0.736; H -1.847 2.146 -1.744; H -2.947 -0.461 1.383; C 0.042 1.362 3.840; N -0.245 0.074 4.158; C -0.309 -0.607 2.987; N -0.069 0.239 2.003; N 0.152 1.485 2.539; H 0.160 2.159 4.571; H -0.526 -1.667 2.888; O 2.029 -0.773 0.143; O 0.082 -0.240 -2.166; O -0.712 -2.017 0.123; O 0.685 2.024 -0.078; H -4.364 2.365 -1.201; H -0.384 -0.312 5.093; H 2.539 -0.698 -0.681; H 2.576 -0.336 0.817; H 0.920 -0.608 -2.492; H -0.042 0.585 -2.665; H -1.153 -2.312 -0.691; H 0.003 -2.659 0.269; H 0.662 2.304 0.867; H 1.611 2.111 -0.358", "forms_compared_with_outer_waters": {"about": "Each is from its own search, and as DFT left it. Their free energies are by ωB97M-V and the learned potential's vibrations, and are unsure by about 10 kJ/mol. ", "forms": [{"form": "[Ru(C₂H₃N₃)₂(H₂O)₄]²⁺", "spin": "singlet", "shape": "octahedral", "donors": {"ring N (like atom 3) of C₂H₃N₃": 1, "ring N (like atom 1) of C₂H₃N₃": 1, "H₂O": 4}, "the_ligands'_movable_protons_are_on": {"ring N (like atom 1)": 1, "ring N (like atom 3)": 1}, "free_energy_kJ_per_mol": 0}, {"form": "[Ru(C₂H₃N₃)₂(H₂O)₄]²⁺", "spin": "singlet", "shape": "octahedral", "donors": {"ring N (like atom 1) of C₂H₃N₃": 2, "H₂O": 4}, "the_ligands'_movable_protons_are_on": {"ring N (like atom 3)": 2}, "free_energy_kJ_per_mol": 9}]}, "its_clusters_with_outer_waters": [{"hydrogen_bonds_given_to_the_outer_waters": 8, "hydrogen_bonds_taken_from_them": 4, "ωB97M-V_charge_on_them_e": 0.43, "B3LYP-D4_bonds_to_the_centre_Å": {"ring N (like atom 1) of C₂H₃N₃": [2.02], "ring N (like atom 3) of C₂H₃N₃": [2.05], "H₂O": [2.144, 2.156, 2.185, 2.196]}, "ωB97M-V_chemical_potential_less_that_with_no_outer_waters_kJ_per_mol": -20.7}], "the_first_cluster's_B3LYP-D4_atoms_Å": "Ru 0.000 0.000 0.000; C -2.887 0.852 -0.658; N -2.049 -0.010 -0.078; C -2.872 -0.931 0.516; N -4.152 -0.677 0.324; N -4.139 0.449 -0.417; H -2.629 1.734 -1.233; H -2.507 -1.784 1.080; C -0.086 1.679 3.728; N -0.549 0.465 4.106; C -0.556 -0.297 2.985; N -0.114 0.426 1.971; N 0.186 1.684 2.439; H 0.047 2.520 4.404; H -0.876 -1.334 2.936; O 2.182 -0.075 0.093; O 0.130 -0.401 -2.155; O -0.075 -2.100 0.428; O 0.098 2.123 -0.363; H -5.006 0.889 -0.727; H -0.849 0.167 5.067; H 2.557 0.035 -0.811; H 2.556 0.667 0.645; H 1.037 -0.170 -2.469; H -0.493 0.144 -2.712; H -0.259 -2.602 -0.398; H 0.825 -2.413 0.707; H 0.142 2.521 0.529; H 0.943 2.399 -0.827; O 3.941 4.031 0.105; H 3.753 4.940 0.389; H 4.899 4.009 -0.051; O -4.021 -1.065 6.377; H -4.632 -0.497 6.873; H -4.324 -1.003 5.457; O 2.437 -3.954 -1.612; H 1.533 -3.681 -1.893; H 3.032 -3.583 -2.280; O -0.147 -3.083 -2.119; H -0.118 -2.120 -2.342; H -0.827 -3.482 -2.682; O 0.956 4.586 -3.502; H 1.032 5.535 -3.317; H 0.077 4.322 -3.140; O 2.973 1.920 1.684; H 2.058 2.129 1.964; H 3.288 2.701 1.179; O 2.691 0.405 -2.535; H 3.418 0.225 -3.148; H 2.648 1.387 -2.399; O -1.392 -0.275 6.610; H -2.332 -0.575 6.553; H -0.907 -1.026 6.986; O 2.227 2.917 -1.753; H 2.877 3.373 -1.171; H 1.878 3.592 -2.388; O -1.289 3.479 -2.354; H -2.056 4.000 -2.072; H -0.901 3.095 -1.534; O 2.531 -2.706 0.874; H 2.612 -3.165 0.004; H 2.629 -1.753 0.652; O -1.515 1.067 -3.686; H -1.501 1.975 -3.300; H -1.154 1.164 -4.580"}], "run_times": ["a search by a learned potential (OrbMol-v2, with a cheap continuum), with single points by B3LYP-D4 in C-PCM water in PySCF, 3 runs (3 to 24 atoms): 18 to 470 s each on 8 vCPUs (AMD EPYC).", "relaxation of the likeliest forms by B3LYP-D4 in C-PCM water, in PySCF, 2 runs (24 atoms): 440 to 1,299 s each on 8 vCPUs (AMD EPYC).", "a search by a learned potential (OrbMol-v2, with a cheap continuum), with single points and forces by B3LYP-D4 in C-PCM water in PySCF, 2 runs (24 atoms): 443 to 505 s each on 8 vCPUs (AMD EPYC, Intel Xeon).", "relaxation of the likeliest forms by B3LYP-D4 in C-PCM water, in PySCF, 2 runs (3 to 8 atoms): 17 to 44 s each on 4 vCPUs (AMD EPYC).", "vibrations by B3LYP-D4 in C-PCM water, in PySCF, 2 runs (3 to 8 atoms): 5 to 62 s each on 4 vCPUs (AMD EPYC).", "def2-TZVPD single points in PySCF, in four functionals in SMD water, and in ωB97M-V also in C-PCM and a vacuum, 5 runs (3 to 24 atoms): 11 to 1,048 s each on 4 vCPUs (AMD EPYC, Intel Xeon).", "vibrations by B3LYP-D4 in C-PCM water, in PySCF, 3 runs (24 to 29 atoms): 764 to 1,554 s each on 16 vCPUs (AMD EPYC, Intel Xeon).", "a search of outer waters by a learned potential (OrbMol-v2, with a cheap continuum), 6 runs (44 to 65 atoms): 694 to 2,044 s each on 32 vCPUs (AMD EPYC, Intel Xeon).", "relaxation with outer waters by B3LYP-D4 in C-PCM water, in PySCF, 4 runs (44 to 60 atoms): 395 to 1,271 s each on 16 vCPUs (AMD EPYC).", "vibrations with outer waters by B3LYP-D4 in C-PCM water, in PySCF, 10 runs (44 to 65 atoms): 1,163 to 3,801 s each on 32 vCPUs (AMD EPYC, Intel Xeon).", "def2-TZVPD single points in PySCF, in three functionals in SMD water, 3 runs (60 to 65 atoms): 1,018 to 1,731 s each on 32 vCPUs (AMD EPYC).", "def2-TZVPD single points in PySCF, in three functionals in SMD water, 3 runs (44 atoms): 509 to 604 s each on 16 vCPUs (AMD EPYC).", "a search by a learned potential (OrbMol-v2, with a cheap continuum), with single points and forces by B3LYP-D4 in C-PCM water in PySCF (32 atoms): 939 s on 16 vCPUs (AMD EPYC).", "relaxation of the likeliest forms by B3LYP-D4 in C-PCM water, in PySCF (29 atoms): 660 s on 16 vCPUs (AMD EPYC).", "def2-TZVPD single points in PySCF, in four functionals in SMD water, and in ωB97M-V also in C-PCM and a vacuum, 4 runs (29 atoms): 688 to 918 s each on 8 vCPUs (AMD EPYC, Intel Xeon).", "relaxation with outer waters by B3LYP-D4 in C-PCM water, in PySCF, 2 runs (65 atoms): 949 to 1,297 s each on 32 vCPUs (Intel Xeon)."]}